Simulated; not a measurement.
{"formula": "LiInW2O8", "space_group": "C2/c", "property": "lattice thermal conductivity", "of": {"temperature_K": 300}, "method": {"name": "the phonons' Boltzmann equation with three-phonon, four-phonon and isotope scattering, and wave-like tunnelling between branches, on forces from r²SCAN", "program": "The DFT code, phono3py 4.13 and FourPhonon 1.3, with our own scripts for the force constants", "known_error": "In our test of r²SCAN near 300 K on 44 crystals that are bonded in three dimensions, it lay typically 13% above single crystals' measured values and 50% above polycrystals', and one in ten was off by a factor of 2."}, "notes": ["The conductivity is a mean over directions, for the perfect lattice as it is at 0 K, whether or not that survives to this temperature.", "The force constants were fitted to the forces in 70 randomly displaced supercells, with Born charges found by perturbation theory with r²SCAN.", "The strongest bonds set the cubic forces' share, which says little of a loosely held atom.", "The carriers' medians are weighted by the heat that each mode carries, and that of the free path needn't be the product of the other two. These medians follow whichever modes still carry the heat, so more scattering can raise them.", "The carriers' speed along a direction is only its part that way, and the figures that name no direction are of the mean.", "Branches are counted from the lowest at each wavevector.", "The phonons' mesh has 270 wavevectors, and a listed mode's share of the heat is that of all its equivalent wavevectors together. The modes nearest Γ also stand for the longer waves that the mesh misses, so their shares, and those of the lowest frequencies, depend on the mesh.", "Tunnelling between branches is in the conductivity, and is left out of the shares of the heat and of the medians.", "Wavevectors q are in the reciprocal axes of the conventional cell. After ≡ comes the shortest equivalent one.", "The values leave out spin–orbit coupling.", "The remaining notes are on the crystal's structure and ground state.", "In a wide-gap oxide of Ti, V, Nb, Ta, Mo or W, the gap in r²SCAN is typically 0 to 15% below the measured edge of absorption, by our tests."], "structure": {"cell": {"a": 9.594, "b": 11.665, "c": 4.947, "beta": 90.96}, "sites": [["Li", "4e", 0, 0.1476, 0.25], ["In", "4e", 0, 0.6636, 0.25], ["W", "8f", 0.2421, 0.0899, 0.7474], ["O", "8f", 0.1288, 0.3175, 0.1038], ["O", "8f", 0.121, 0.1882, 0.5994], ["O", "8f", 0.1444, 0.4473, 0.5624], ["O", "8f", 0.1438, 0.0493, 0.0548]], "relaxed_in": "r²SCAN", "starting_structure": "a measured one from the Crystallography Open Database"}, "values": {"conductivity_W_per_m_K": 3.8, "conductivity_by_axis_W_per_m_K": {"a": 3.3, "b": 2.6, "c": 5.4}, "isotopically_pure_conductivity_W_per_m_K": 3.8, "conductivity_in_100_nm_grains_W_per_m_K": 2.9, "conductivity_by_axis_within_one_100_nm_grain_W_per_m_K": {"a": 2.6, "b": 1.9, "c": 4.1}, "frequency_below_which_heat_is_carried_in_100_nm_grains_cm-1": {"50%": 65, "90%": 310}, "percent_of_heat_by_the_lowest_three_branches_in_100_nm_grains": 60, "lattice_thermal_diffusivity_mm2_per_s": 1.4, "isochoric_heat_capacity_MJ_per_m3_K": 2.65, "heat_carriers": {"median_free_path_nm": 24, "median_speed_km_per_s": 2.4, "median_lifetime_ps": 9.3, "percent_of_heat_capacity_that_carries_half_the_heat": 1.1}, "heat_carriers_along_the_best_direction": {"median_speed_km_per_s": 1.9, "median_lifetime_ps": 8.7, "percent_of_heat_capacity_that_carries_half_the_heat": 0.78}, "heat_carriers_along_the_worst_direction": {"median_speed_km_per_s": 1.7, "median_lifetime_ps": 12, "percent_of_heat_capacity_that_carries_half_the_heat": 0.32}, "frequency_below_which_heat_is_carried_cm-1": {"50%": 55, "90%": 240}, "percent_of_heat_by_frequency_cm-1": {"0 to 50": 45, "50 to 100": 34, "100 to 150": 7, "150 to 200": 3, "200 to 250": 2, "250 to 300": 2, "300 to 350": 1, "350 to 400": 1, "400 to 450": 0, "over 450": 5}, "percent_of_heat_by_branch": {"1": 23, "2": 29, "3": 17, "4": 4, "5": 3, "6": 2, "7 to 72": 22}, "modes_that_carry_the_most_heat": [{"branch": 2, "at": "q = (0, 0, 1/9)", "equivalent_wavevectors": 2, "frequency_cm-1": 23, "speed_km_per_s": 3.0, "lifetime_ps": 66, "percent_of_heat": 3.4}, {"branch": 1, "at": "q = (1/5, 0, −1/9)", "equivalent_wavevectors": 2, "frequency_cm-1": 29, "speed_km_per_s": 2.7, "lifetime_ps": 75, "percent_of_heat": 2.7}, {"branch": 3, "at": "q = (0, 0, 1/9)", "equivalent_wavevectors": 2, "frequency_cm-1": 41, "speed_km_per_s": 5.3, "lifetime_ps": 16, "percent_of_heat": 2.4}, {"branch": 1, "at": "q = (1/5, 1/3, 0)", "equivalent_wavevectors": 4, "frequency_cm-1": 30, "speed_km_per_s": 2.5, "lifetime_ps": 32, "percent_of_heat": 2.4}, {"branch": 2, "at": "q = (0, 1/3, 0)", "equivalent_wavevectors": 2, "frequency_cm-1": 29, "speed_km_per_s": 2.9, "lifetime_ps": 36, "percent_of_heat": 2.3}, {"branch": 2, "at": "q = (0, 1/3, 1/9)", "equivalent_wavevectors": 4, "frequency_cm-1": 32, "speed_km_per_s": 2.7, "lifetime_ps": 21, "percent_of_heat": 1.8}, {"branch": 3, "at": "q = (1/5, 0, 0)", "equivalent_wavevectors": 2, "frequency_cm-1": 33, "speed_km_per_s": 4.5, "lifetime_ps": 15, "percent_of_heat": 1.5}, {"branch": 3, "at": "q = (1/5, 0, −1/9)", "equivalent_wavevectors": 2, "frequency_cm-1": 48, "speed_km_per_s": 4.5, "lifetime_ps": 16, "percent_of_heat": 1.5}], "heat_capacity_weighted_anharmonic_linewidth_percent_of_frequency": 2.4, "cubic_forces_at_classical_thermal_displacements_percent_of_harmonic": 14, "four_phonon_percent_of_heat_carrying_phonons_scattering": 7, "tunnelling_percent_of_conductivity": 11}, "ground_state": {"method": "r²SCAN", "program": "dft", "energy_above_hull_meV_per_atom": 0, "magnetic_order": "none"}, "notes_on_the_results": {"notes": ["The conductivity would be 8% higher without four-phonon scattering, and unchanged in the relaxation-time approximation.", "Our own correction for the longest sound waves, which phono3py's mesh samples poorly, gives 12% of the conductivity.", "The grains' walls are taken to scatter every phonon. The conductivity in grains includes 0.40 W/(m K) of tunnelling, which was calculated again with the walls' scattering added to the modes' widths. The values by axis within one grain include tunnelling.", "Tunnelling isn't calculated again for the mean values without four-phonon scattering and with one isotope of each element, but is held at 0.40 W/(m K).", "By the fitted force constants, the lowest optical mode at Γ is 72 cm⁻¹, with 72% of its kinetic energy on W, 16% on In and 12% on O; and the lowest mode of the waves that double the cell, at the zone-boundary point q = (1, 0, 0) ≡ (0, 1, 0), is 47 cm⁻¹, moving the atoms mostly along a, with 69% of its kinetic energy on W, 19% on In and 11% on O. A mode can be low because its atoms are heavy, so these shares needn't show which atom is held most loosely.", "A separate calculation of its harmonic spectrum, by frozen waves, found no imaginary mode at its own wavevectors."]}, "run_times": {"this_property": ["Drawing of randomly displaced supercells: 3 s on 4 vCPUs (AMD EPYC).", "r²SCAN single point, 66 runs: from 9 s (72 atoms, 6 k-points) to 31 s (120 atoms, 2×2×2 k-mesh) on 16 vCPUs (AMD EPYC), summing to 15 min.", "r²SCAN single point, 8 runs: from 19 s (72 atoms, 4 k-points) to 22 s (96 atoms, 2 k-points) on 4 vCPUs (AMD EPYC), summing to 2.7 min.", "r²SCAN DFPT permittivity and Born charges with their ground state (24 atoms, 36 k-points, further k-points of its own for the field's response): 18 s on 16 vCPUs (AMD EPYC).", "phono3py and FourPhonon, phonon Boltzmann transport with three-phonon scattering and randomly sampled four-phonon processes, after a fit of force constants to given forces (24 atoms, 270 three-phonon q-points): 8.1 min on 16 vCPUs (AMD EPYC).", "Together these used 6.5 vCPU-hours."]}}